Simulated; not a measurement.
{"formula": "Hg3CdTe4", "space_group": "P-43m", "property": "vacancy", "of": {"defect": "Te vacancy", "ends_as": "Hg on Te's site beside a vacancy of Hg", "charge": 0}, "method": {"name": "r²SCAN+rVV10 supercell, relaxed in a fixed cell", "program": "dft", "known_error": "In 25 pure metals the vacancy's energy was 0.3 eV from the measured one on average and up to 1.1 eV off; no alloy or metallic compound was checked, and of magnetic compounds only two oxides, whose O vacancies were 0.3 and 0.9 eV too high."}, "notes": ["It is in a supercell of 48 atoms that repeats every 11.3 Å.", "Its cell was run without spin, so no moment was looked for.", "In the compound the chemical potential of Te is at most its element's, and wherever it is lower, the vacancy costs less by as much.", "The values leave out spin–orbit coupling."], "caution": "The crystal's structure or ground state is in some doubt; see the notes after the results.", "values": {"formation_energy_with_its_atom_put_in_its_element_eV": 1.54, "the_same_with_no_atom_moved_eV": 3.23, "element_as": "trigonal Te (space group P3_121)", "change_of_net_moment_muB": null}, "structure": {"cell": {"a": 6.525}, "sites": [["Hg", "3c", 0, 0.5, 0.5], ["Cd", "1a", 0, 0, 0], ["Te", "4e", 0.2496, 0.2496, 0.2496]], "relaxed_in": "r²SCAN+rVV10", "starting_structure": "a calculated one from the Materials Project"}, "ground_state": {"method": "r²SCAN+rVV10", "program": "dft", "energy_above_hull_meV_per_atom": 4, "magnetic_order": "none"}, "notes_on_the_results": {"notes": ["Relaxing moves the nearest atoms: 1 Cd by 0.33 Å outwards; 3 Hg by between 2.76 Å inwards and 0.56 Å outwards. One Hg atom moves into the empty site and leaves its own, so the defect is an antisite beside a vacancy of Hg. The distances that shorten by 0.4 Å or more, to under 3.6 Å, are 1 Cd–Hg from 4.61 to 3.09 Å and 2 Hg–Hg from 4.61 to 3.38 Å.", "A learned potential (PET-OMat) gave DFT its first guess. It also pushed the atoms around this vacancy to look for other minima, and the lowest that it reached in that way led DFT to the form that counts. Such a search can miss a still lower one. Also relaxed: the same site from its first guess, 0.04 eV higher (its largest move is Hg's 2.20 Å and its shortest new contact is Cd–Hg at 2.97 Å).", "The remaining notes are on the crystal's structure and ground state.", "The ground state's bands, in r²SCAN+rVV10, touch or overlap only slightly, and that functional can close a real gap."]}, "run_times": {"this_property": ["The learned potential PET-OMat, relaxations of a supercell with a vacancy (47 atoms, 1 defect position): 55 s on 16 vCPUs (AMD EPYC).", "r²SCAN+rVV10 relaxation in a fixed cell, 4 runs (12 k-points): from 2.8 min (48 atoms, 7 steps) to 6.8 min (47 atoms, 20 steps) on 16 vCPUs (AMD EPYC), summing to 17 min.", "r²SCAN+rVV10 single point (8 atoms, 576 k-points): 4 s on one H100 GPU.", "r²SCAN+rVV10 single point (8 atoms, 72 k-points): 25 s on 4 vCPUs (Intel Xeon Platinum 8488C).", "r²SCAN+rVV10 single point, 3 runs (47 atoms): from 37 s (12 k-points) to 7.6 min (96 k-points) on 16 vCPUs (AMD EPYC), summing to 13 min.", "Together these used 8.2 vCPU-hours and 4 s of an H100.", "Its runs, timed or not, include those on the perfect crystal, but not any shared ones behind its element's energy."]}}